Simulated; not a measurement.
{"material": "amorphous SiO₂/largely crystalline HfO₂ with an oxide layer of Y, at 3.6×10¹⁴ cations/cm²", "family": "thinner and thicker dipole layers between amorphous silica and largely crystalline hafnia", "design": {"dopant": "Y", "codopant": null, "share": 50, "cations": 4}, "added_cations_1e14_per_cm2": {"Y": 3.63}, "method": "Learned potentials made this structure. NEP89 quenched the two films, and PET-MAD relaxed them, and then, with every mass set to 25 u, melted the middle of the stack at 5000 K, held it at 3200 K for 4.5 ps, cooled it to 1400 K in 9 ps and then to 100 K, and relaxed it. r²SCAN at 500 eV (PAW, Γ point, dipole correction) then relaxed it for up to 12 steps, towards 0.12 eV/Å. Atoms tagged 0 stayed where the potentials put them, and those tagged 2 moved as one body. The undoped stacks' and crystalline oxides' values were calculated beforehand in the DFT code, with the same PAW files. A threshold shift is the vacuum step of a blank, which is the same stack with a layer of HfO₂, less this stack's. The blank's layer has as many cations as this one. What HSE06 adds to the blank is taken from a blank with eight. No cell was tested for whether bonds still join the silica to the hafnia.", "check_against_measurements": "At this dose the method failed its check. With La, Al and Y, mean shifts from the blank were 0.165 V off, where predicting no shift gives 0.166, though the three came out in the measured order. From the stack with no layer, which wasn't the check's zero, they were 0.05 V off. The measured values were interpolated or scaled from other doses, and the other elements and quantities are unchecked at this one. Measured with Y alone, in other stacks: −0.14 V for 0.1 nm of its oxide, and −0.22 V for 0.7 nm (Zheng et al., IEEE Transactions on Electron Devices, 2022).", "limits": "There is no silicon channel, gate metal or fixed charge, and the layer was put at the interface by hand. The potentials have no explicit long-range electrostatics. PET-MAD's energies favour large dipoles more than r²SCAN's do, so it probably exaggerates differences between layers. The slab's free faces can set its gap. The melt's height is fixed by an assumed volume for each oxide, which the added thickness mostly repeats.", "note": "This is one small glass. Its step scatters from glass to glass by 0.6 to 1.2 V, depending on the layer, so only the mean of many is a prediction. A state's shares are as the DFT code divides it among the atoms, and another division would give other shares.", "zero_of_the_shifts": "The blank only adds HfO₂ to HfO₂, which should shift nothing, yet its vacuum step lies 0.21 ± 0.05 V from that of the stack with no layer, for an unknown cause. So the zero of these shifts is unsure by about that much, and those from the blank were mostly more negative than the measured ones. This layer's mean shift is negative from the blank and positive from the stack with no layer, so the calculation doesn't show which way it moves a threshold.", "threshold_shift_of_all_cells_V": {"mean": -0.165, "standard_error": 0.071, "cells": 128, "mean_from_the_stack_with_no_layer": 0.048}, "r2SCAN": {"vacuum_step_hafnia_less_silica_eV": -1.468, "slab_gap_eV": 4.414, "highest_filled_state_shares": {"O": 0.95, "Si": 0.0, "Hf": 0.05, "Y": 0.0}, "lowest_empty_state_shares": {"O": 0.4, "Si": 0.0, "Hf": 0.6, "Y": 0.0}, "threshold_shift_V": 0.468, "largest_force_left_eV_per_angstrom": 0.11, "dopants": {"Y": {"effective_coordination_number": 5.31, "oxygen_bond_angstrom": 2.236, "share_of_its_oxygens_on_Si": 0.61, "share_of_its_oxygens_on_Hf": 0.67}}, "Si_O_Si_bridges": 42, "oxygens_on_one_Si": 12, "O_O_bonds": 0}, "structure_from_the_learned_potentials": {"cell_angstrom": [10.5, 10.5, 28.0], "elements": "O O Si O O O O Si Si O O Si O O O Si O O Si Si Si O O Si O O O Si O O Si Si O O O O O Si Si O O O Si Si O O Si O O Si O O O O O O O O O Si O Si Si O O O O Si Si O O Si O Hf O Hf O Hf Hf O O Hf Hf O O O O Hf O O O O O O O Hf O Hf O Hf O Hf O O Hf O O Hf O O O Hf O Hf O O O O O Hf O O O Hf O O O O Hf Hf O Hf Hf Hf O O O Hf O O O O O Hf Y O Y O O O Y Y O O", "tags": "0111010001010011100100100000110011000100101011101110101000011010111101111122111211212222112221121111121221112222222211111211121212211212222112221111111111", "positions_angstrom": [[2.293, 9.936, 7.329], [8.007, 0.676, 10.036], [3.882, 5.775, 18.162], [4.765, 7.047, 10.625], [10.026, 10.475, 7.534], [2.5, 8.127, 11.269], [7.614, 9.796, 6.225], [3.198, 8.731, 6.735], [0.568, 2.601, 8.802], [4.207, 1.269, 12.691], [9.346, 1.275, 5.437], [5.236, 0.013, 12.493], [1.461, 1.271, 8.81], [9.196, 4.045, 5.569], [9.035, 5.096, 10.636], [6.033, 6.342, 9.916], [4.639, 9.004, 12.547], [6.15, 9.936, 8.381], [1.002, 10.329, 8.229], [7.691, 4.513, 11.331], [3.392, 6.002, 7.611], [3.493, 7.612, 7.887], [9.426, 7.443, 11.797], [0.441, 7.893, 5.934], [5.853, 1.203, 6.419], [0.282, 7.858, 7.576], [1.754, 5.787, 7.677], [6.083, 5.442, 6.876], [6.337, 4.848, 10.517], [5.74, 0.189, 10.953], [0.398, 6.431, 8.386], [9.341, 2.633, 6.358], [7.593, 5.622, 12.624], [3.645, 2.629, 10.377], [2.081, 8.043, 5.662], [0.166, 2.857, 7.26], [4.703, 9.292, 6.253], [3.041, 4.051, 9.825], [6.062, 10.117, 6.764], [10.09, 9.16, 5.353], [8.428, 4.808, 16.685], [6.029, 2.026, 8.88], [3.916, 7.664, 11.9], [9.2, 10.286, 6.129], [0.873, 9.465, 9.644], [1.502, 3.782, 9.354], [1.672, 9.515, 11.08], [9.614, 5.577, 7.791], [9.483, 1.095, 12.237], [3.086, 1.655, 11.557], [9.852, 2.45, 9.864], [6.267, 6.156, 8.319], [2.677, 6.427, 17.216], [4.55, 5.86, 6.41], [2.731, 0.228, 10.918], [10.116, 6.56, 5.423], [7.469, 5.895, 6.103], [5.995, 3.833, 6.88], [8.076, 2.392, 7.338], [6.453, 0.572, 9.562], [2.913, 9.963, 19.024], [9.087, 5.544, 6.214], [8.841, 1.763, 10.925], [3.85, 4.76, 8.581], [0.839, 9.778, 12.446], [3.052, 5.061, 11.03], [7.225, 7.314, 10.498], [10.197, 6.07, 11.245], [6.465, 2.39, 7.362], [7.83, 2.939, 11.529], [0.531, 6.542, 9.955], [7.813, 7.171, 11.98], [6.336, 9.819, 19.039], [8.066, 0.776, 18.502], [4.618, 0.56, 20.637], [8.11, 1.822, 22.216], [9.85, 1.735, 17.916], [1.065, 5.555, 18.32], [9.695, 3.208, 16.469], [6.356, 2.973, 22.645], [3.718, 6.637, 13.166], [6.341, 0.816, 15.658], [9.856, 4.408, 21.114], [1.94, 1.729, 15.175], [4.617, 5.81, 20.632], [9.863, 0.531, 22.59], [1.106, 0.565, 20.633], [4.612, 7.069, 22.214], [5.021, 10.218, 16.822], [9.938, 0.205, 14.837], [9.865, 8.223, 22.643], [8.113, 8.538, 20.83], [4.614, 8.537, 20.825], [4.995, 2.298, 16.021], [2.812, 1.787, 17.991], [4.61, 1.822, 22.216], [9.69, 9.88, 18.943], [6.026, 8.474, 17.455], [0.92, 9.653, 17.021], [6.344, 3.776, 16.901], [10.106, 3.09, 14.589], [1.107, 1.822, 22.215], [0.395, 5.468, 12.51], [1.107, 3.289, 20.824], [1.109, 7.073, 22.21], [9.387, 7.947, 15.184], [1.064, 4.006, 16.975], [1.174, 0.434, 18.422], [6.366, 0.532, 22.588], [4.61, 3.284, 20.822], [2.859, 5.78, 22.576], [9.862, 9.66, 21.117], [8.105, 5.815, 20.633], [2.858, 4.403, 21.111], [8.107, 3.288, 20.826], [1.101, 5.813, 20.63], [6.121, 5.058, 15.378], [4.422, 4.514, 17.268], [2.864, 4.906, 19.108], [0.464, 1.496, 13.788], [10.234, 7.011, 17.956], [2.86, 8.22, 22.642], [6.292, 1.852, 18.384], [4.513, 0.749, 18.53], [9.86, 4.571, 18.989], [6.36, 5.78, 22.589], [7.432, 8.116, 13.192], [6.36, 8.222, 22.647], [2.938, 2.988, 16.207], [6.365, 9.655, 21.119], [8.118, 0.564, 20.635], [9.671, 8.757, 16.959], [8.333, 5.826, 18.524], [6.358, 4.407, 21.116], [7.762, 10.09, 16.836], [9.857, 2.974, 22.643], [2.86, 0.531, 22.584], [8.111, 7.07, 22.218], [2.859, 2.972, 22.641], [6.27, 0.251, 13.766], [7.788, 7.496, 17.512], [1.112, 8.54, 20.819], [9.856, 5.781, 22.586], [2.863, 9.656, 21.116], [9.403, 9.343, 13.336], [5.846, 7.791, 15.593], [4.235, 6.235, 15.273], [1.875, 2.399, 12.371], [4.964, 6.972, 18.2], [3.085, 4.435, 14.869], [2.262, 4.657, 12.876], [7.609, 6.633, 14.993], [7.696, 2.282, 16.21], [6.726, 4.642, 18.745]]}, "structure_after_r2SCAN": {"cell_angstrom": [10.5, 10.5, 28.0], "elements": "O O Si O O O O Si Si O O Si O O O Si O O Si Si Si O O Si O O O Si O O Si Si O O O O O Si Si O O O Si Si O O Si O O Si O O O O O O O O O Si O Si Si O O O O Si Si O O Si O Hf O Hf O Hf Hf O O Hf Hf O O O O Hf O O O O O O O Hf O Hf O Hf O Hf O O Hf O O Hf O O O Hf O Hf O O O O O Hf O O O Hf O O O O Hf Hf O Hf Hf Hf O O O Hf O O O O O Hf Y O Y O O O Y Y O O", "tags": "0111010001010011100100100000110011000100101011101110101000011010111101111122111211212222112221121111121221112222222211111211121212211212222112221111111111", "positions_angstrom": [[2.293, 9.936, 7.329], [8.008, 0.703, 10.048], [4.094, 5.843, 17.908], [4.686, 7.031, 10.561], [10.026, 10.475, 7.534], [2.45, 8.152, 11.23], [7.614, 9.796, 6.225], [3.198, 8.731, 6.735], [0.568, 2.601, 8.802], [4.246, 1.225, 12.631], [9.346, 1.275, 5.437], [5.266, -0.036, 12.409], [1.461, 1.271, 8.81], [9.196, 4.045, 5.569], [9.017, 5.13, 10.548], [5.977, 6.346, 9.89], [4.625, 8.978, 12.493], [6.15, 9.936, 8.381], [1.002, 10.329, 8.229], [7.69, 4.553, 11.279], [3.392, 6.002, 7.611], [3.493, 7.612, 7.887], [9.401, 7.528, 11.61], [0.441, 7.893, 5.934], [5.853, 1.203, 6.419], [0.282, 7.858, 7.576], [1.754, 5.787, 7.677], [6.083, 5.442, 6.876], [6.306, 4.866, 10.513], [5.723, 0.131, 10.872], [0.398, 6.431, 8.386], [9.341, 2.633, 6.358], [7.622, 5.707, 12.524], [3.703, 2.626, 10.312], [2.081, 8.043, 5.662], [0.166, 2.857, 7.26], [4.703, 9.292, 6.253], [3.044, 4.039, 9.812], [6.062, 10.117, 6.764], [10.09, 9.16, 5.353], [8.612, 4.898, 16.365], [6.029, 2.026, 8.88], [3.863, 7.665, 11.835], [9.2, 10.286, 6.129], [0.842, 9.489, 9.648], [1.51, 3.772, 9.342], [1.712, 9.571, 11.027], [9.614, 5.577, 7.791], [9.481, 1.099, 12.24], [3.164, 1.634, 11.471], [9.863, 2.466, 9.88], [6.267, 6.156, 8.319], [2.905, 6.506, 16.931], [4.55, 5.86, 6.41], [2.825, 0.215, 10.796], [10.116, 6.56, 5.423], [7.469, 5.895, 6.103], [5.995, 3.833, 6.88], [8.076, 2.392, 7.338], [6.468, 0.575, 9.534], [3.14, 10.01, 18.688], [9.087, 5.544, 6.214], [8.844, 1.79, 10.937], [3.85, 4.76, 8.581], [0.942, 9.937, 12.416], [3.008, 5.011, 11.044], [7.145, 7.368, 10.408], [10.162, 6.109, 11.188], [6.465, 2.39, 7.362], [7.85, 2.985, 11.525], [0.58, 6.524, 9.945], [7.796, 7.247, 11.85], [6.55, 9.88, 18.712], [8.278, 0.822, 18.174], [4.824, 0.627, 20.293], [8.316, 1.888, 21.872], [10.067, 1.785, 17.588], [1.257, 5.674, 17.992], [9.892, 3.291, 16.215], [6.562, 3.04, 22.301], [3.626, 6.642, 13.065], [6.521, 0.891, 15.417], [10.063, 4.474, 20.77], [2.093, 1.632, 15.118], [4.824, 5.876, 20.288], [10.07, 0.598, 22.246], [1.313, 0.632, 20.289], [4.818, 7.136, 21.869], [5.203, 10.27, 16.522], [10.071, 0.04, 14.803], [10.072, 8.289, 22.299], [8.32, 8.604, 20.486], [4.821, 8.603, 20.481], [5.148, 2.336, 15.828], [3.011, 1.876, 17.802], [4.817, 1.889, 21.872], [9.898, 9.94, 18.579], [6.192, 8.521, 17.14], [1.206, 9.63, 16.727], [6.538, 3.835, 16.633], [10.359, 3.016, 14.366], [1.314, 1.889, 21.871], [0.288, 5.556, 12.51], [1.313, 3.356, 20.48], [1.316, 7.14, 21.866], [9.568, 7.917, 14.828], [1.264, 4.099, 16.666], [1.397, 0.454, 18.087], [6.573, 0.598, 22.244], [4.816, 3.35, 20.477], [3.066, 5.847, 22.231], [10.069, 9.726, 20.773], [8.312, 5.882, 20.289], [3.065, 4.47, 20.767], [8.314, 3.355, 20.482], [1.308, 5.88, 20.286], [6.279, 5.048, 15.082], [4.63, 4.586, 17.005], [3.041, 4.95, 18.783], [0.679, 1.313, 13.718], [10.416, 7.088, 17.566], [3.067, 8.286, 22.297], [6.514, 1.907, 18.083], [4.723, 0.825, 18.215], [10.062, 4.652, 18.642], [6.567, 5.847, 22.245], [7.447, 8.213, 13.043], [6.567, 8.288, 22.303], [3.107, 3.008, 16.016], [6.572, 9.722, 20.775], [8.324, 0.631, 20.291], [9.885, 8.923, 16.492], [8.558, 5.94, 18.182], [6.565, 4.473, 20.772], [7.921, 10.15, 16.505], [10.064, 3.04, 22.299], [3.067, 0.597, 22.24], [8.318, 7.136, 21.873], [3.066, 3.038, 22.297], [6.405, 0.241, 13.564], [7.968, 7.568, 17.128], [1.319, 8.606, 20.475], [10.063, 5.848, 22.241], [3.07, 9.722, 20.772], [9.384, 9.392, 13.122], [5.95, 7.784, 15.329], [4.375, 6.219, 15.039], [1.925, 2.334, 12.279], [5.167, 7.048, 17.959], [3.262, 4.376, 14.631], [2.127, 4.613, 12.844], [7.756, 6.641, 14.811], [7.901, 2.349, 15.936], [6.948, 4.731, 18.432]]}, "run_times": ["melt and quench of 2 cells with the learned potential PET-MAD, 64 runs (154 atoms): 2,004 to 4,438 s each on 4 vCPUs (AMD EPYC, Intel Xeon).", "r²SCAN relaxation, 128 runs (154 atoms): 98 to 738 s each on 16 vCPUs (AMD EPYC, Intel Xeon).", "HSE06 single point, 4 runs (154 atoms): 364 to 607 s each on 16 vCPUs (AMD EPYC)."]}